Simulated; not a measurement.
{"formula": "Cu3TaTe2Se2", "space_group": "Cmm2", "property": "orbital make-up of the electronic states", "method": {"name": "r²SCAN+rVV10, with Löwdin's projections of the states", "program": "our DFT code", "known_error": "In our tests on 61 crystals, our DFT code and VASP agreed within 0.05 eV on a centre and 1 point on a share nine times in ten, but another choice of orbitals often changes a share by 10 to 60% of itself, and typically moves a centre by 0.1 eV, or by 0.3 for an early metal's d and 0.7 for a metal's p."}, "notes": ["Our DFT code projects the states on free atoms' orbitals, made orthogonal by Löwdin's method, and our own script averages over energy, so counts and shares are approximate.", "A shell's centre is the mean energy of the middle 80% of its filled states, over all its element's atoms, and its marks are the means around their 10% and 90% points. Its count includes its share of the bonds, so a formally empty shell has one too.", "Energies are from the valence-band top, and states are counted down to −12 eV, or −17 for Ta 5d, Te 5s, Te 5p and Se 4p. A shell may have gaps between its marks, so its centre is a mean and needn't be a level. Weight in a distant band can pull a mark far out, and the centre too.", "The shares of the highest filled and the lowest empty state are means over any states that are degenerate with them. Those within 0.3 eV can differ, since a flatter band nearby can outweigh that state.", "The rest of the states lies in shells that aren't named, such as most elements' outer s, or in no orbital, as between the atoms. Most metals' empty p shells aren't projected on, so their neighbours' counts and shares take in part of that weight.", "These states are calculated without spin–orbit coupling, which would split Se 4p, Ta 5d and Te 5p.", "The remaining notes are on the crystal's structure and ground state.", "r²SCAN+rVV10 puts Cu's and Ag's filled d levels too high, so such a compound's gap is typically 0.6 to 1.1 eV too narrow, and can close."], "structure": {"cell": {"a": 8.081, "b": 8.254, "c": 5.738}, "sites": [["Cu", "2a", 0, 0, 0], ["Cu", "4c", 0.25, 0.25, 0.4886], ["Ta", "2a", 0, 0, 0.495], ["Te", "4d", 0.2685, 0, 0.7599], ["Se", "4e", 0, 0.2414, 0.2489]], "relaxed_in": "r²SCAN+rVV10", "starting_structure": "a calculated one from the Materials Project"}, "values": {"filled_shells": {"Cu 3d": {"electrons_per_atom": 9.7, "centre_eV": -2.52, "lower_mark_eV": -3.9, "upper_mark_eV": -1.4}, "Ta 5d": {"electrons_per_atom": 4.1, "centre_eV": -3.09, "lower_mark_eV": null, "upper_mark_eV": -1.0}, "Te 5s": {"electrons_per_atom": 1.8, "centre_eV": -11.4, "lower_mark_eV": -11.8, "upper_mark_eV": -6.7}, "Te 5p": {"electrons_per_atom": 4.4, "centre_eV": -3.0, "lower_mark_eV": -5.1, "upper_mark_eV": -0.7}, "Se 4p": {"electrons_per_atom": 4.6, "centre_eV": -3.64, "lower_mark_eV": -5.3, "upper_mark_eV": -1.1}}, "shares_within_0.3_eV_of_the_valence_band_top_percent": {"Te 5p": 42, "Cu 3d": 29, "Se 4p": 22, "Ta 5d": 2, "the rest": 4}, "shares_within_0.3_eV_of_the_conduction_band_bottom_percent": {"Ta 5d": 47, "Te 5p": 18, "Se 4p": 10, "Cu 3d": 8, "Te 5s": 1, "the rest": 15}, "shares_of_the_highest_filled_state_percent": {"Te 5p": 52, "Cu 3d": 27, "Se 4p": 18, "Ta 5d": 1, "the rest": 3}, "shares_of_the_lowest_empty_state_percent": {"Ta 5d": 51, "Te 5p": 16, "Se 4p": 11, "Cu 3d": 10, "Te 5s": 1, "the rest": 11}}, "ground_state": {"method": "r²SCAN+rVV10", "program": "our DFT code", "energy_above_hull_meV_per_atom": 2, "magnetic_order": "none"}, "notes_on_the_results": {"notes": ["Part of Ta 5d lies far down, among the s bands, which pull its lower mark down to −7.5 eV, so that isn't given as a value."]}, "run_times": {"this_property": ["Our DFT code, r²SCAN+rVV10 single point with density of states (8 atoms, 5×5×5 k-mesh, 10×10×10 k-mesh for the density of states): 25 s on 16 vCPUs (AMD EPYC)."]}}